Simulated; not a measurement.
{"formula": "GaVO2", "space_group": "R-3m", "property": "relaxed structure and formation energy", "method": {"name": "r²SCAN", "program": "dft", "known_error": "On oxides and halides in our tests, it missed measured formation enthalpies by 0.07 eV per atom and volumes by 1% on average. Its competing phases and elements may have used any of our builds. Put on one zero, their energies agreed within 0.13 meV per atom in nine of ten, but about one magnetic run in fifty ended in another state."}, "notes": ["A learned potential took the relaxation's first steps, and DFT finished it. No distortion of lower symmetry was looked for, except any that an order of spins or orbitals brings, so the crystal may be unstable against one.", "The hull is built from a list of measured and predicted phases of these elements, in the same method. Most of those were relaxed by a learned potential and then loosely by DFT, which in a few left the potential's cell as it was.", "In our tests the cohesive energies of 22 transition metals missed by 0.4 eV per atom on average, and a compound carries its elements' errors in proportion.", "The states at the Fermi level are averaged over about 0.1 eV.", "The formation energy is relative to α-Ga, bcc V and O₂ molecules.", "Our list of phases has no other structure of this formula, so none was compared.", "Without a U, r²SCAN can turn an insulating oxide or halide with moments into a metal.", "r²SCAN can give a metal moments that are too large, or that the real one lacks, and can choose the wrong order."], "structure": {"cell": {"a": 2.861, "c": 19.016}, "sites": [["Ga", "3a", 0, 0, 0], ["V", "3b", 0, 0, 0.5], ["O", "6c", 0, 0, 0.1082]], "relaxed_in": "r²SCAN", "before_relaxation": {"source": "a calculated one from the Alexandria database", "space_group": "R-3m", "cell": {"a": 3.006, "c": 19.068}, "sites": [["Ga", "3a", 0, 0, 0], ["V", "3b", 0, 0, 0.5], ["O", "6c", 0, 0, 0.1097]]}}, "values": {"formation_energy_eV_per_atom": -1.975, "energy_above_hull_meV_per_atom": 146, "cohesive_energy_eV_per_atom": 5.27, "band_gap_eV": 0.0, "states_at_fermi_level_per_eV_per_atom": 0.25, "unenhanced_sommerfeld_coefficient_mJ_per_K2_per_mol_of_atoms": 0.59, "density_g_per_cm3": 5.64, "volume_Å3_per_atom": 11.23, "magnetic_order": "antiferromagnetic", "kind_of_order_is_decided_in_this_method": true, "net_moment_μB_per_formula_unit": 0.0, "dimensions_of_bonding": 3, "is_polar": false, "nearest_neighbours_Å": {"V–O": 1.99, "Ga–O": 2.06}, "neighbours": {"Ga": "2 O at 2.06 Å (180° apart)", "V": "6 O at 1.99 Å [VO₆ octahedron]", "O": "3 V at 1.99 Å and 1 Ga at 2.06 Å"}, "shortest_distances_of_other_pairs_Å": {"Ga–Ga": 2.86, "V–V": 2.86, "Ga–V": 3.57}, "lowest_mixture_of_other_formulas": [{"formula": "GaV2O4", "space_group": "I4_1/amd", "share_of_atoms": 0.875, "formation_energy_eV_per_atom": -2.424, "structure_is_by_analogy": true}, {"formula": "Ga", "share_of_atoms": 0.125}], "energy_above_that_mixture_meV_per_atom": 146}, "notes_on_the_results": {"notes": ["Through its 6 O, V shares edges with 6 V. That count leaves out Ga.", "In its magnetic order, a distortion strains the crystal by up to 1.4% and shifts atoms by up to 0.07 Å, which is averaged out in the structure that is given. Before that averaging, V has 6 O (2 at 1.96, 2 at 1.99 and 2 at 2.03 Å).", "It has no gap, as the valence and conduction bands overlap, by at least 0.21 eV."]}, "run_times": {"relaxation_and_ground_state": ["The learned potential PET-OMat, first guess at the structure, which DFT may not use (4 atoms): 7 s on 4 vCPUs (AMD EPYC).", "r²SCAN single point, 17 runs: from 3 s (4 atoms, 400 k-points, spin-polarised, light settings) to 66 s (8 atoms, 3,136 k-points, spin-polarised) on 4 vCPUs, summing to 3.2 min.", "r²SCAN single point, 4 runs (16 atoms, spin-polarised): from 7 s (200 k-points, light settings) to 43 s (1,568 k-points) on 16 vCPUs, summing to 69 s.", "r²SCAN relaxation, 2 runs (4 atoms, spin-polarised): 8 s (800 k-points, 7 steps) and 31 s (768 k-points, 9 steps) on 4 vCPUs (AMD EPYC).", "r²SCAN relaxation, 3 runs (spin-polarised): from 4 s (8 atoms, 384 k-points, 7 steps) to 7 s (16 atoms, 224 k-points, 17 steps) on one H100 GPU, summing to 15 s.", "r²SCAN relaxation (4 atoms, 4,761 k-points, spin-polarised, 7 steps): 27 s on 16 vCPUs (AMD EPYC).", "r²SCAN single point with band energies, 3 runs (16 atoms, 1,568 k-points, spin-polarised): from 26 s (bands at 65 k-points) to 76 s (bands at 374 k-points) on 16 vCPUs (AMD EPYC), summing to 2.1 min.", "Together these used 76 vCPU-minutes and 15 s of an H100."]}}